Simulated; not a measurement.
{"formula": "FeMoO4Cl", "space_group": "P4/nmm", "property": "dielectric response", "method": {"name": "r²SCAN+U (U = 2.5 eV on Fe and 2.7 eV on Mo) finite displacements for the vibrations and the Born charges, by forces and Berry phases, and HSE06 perturbation theory for the electronic permittivity, at 0 K, in its magnetic order and averaged over that order's domains", "program": "dft", "known_error": "In our tests of this method on magnetic insulators in which HSE06 gave a value, most of them with a U, the electronic permittivity was typically 5% from the measured one (12 crystals, whose mean errors reached 10%), and the static one typically 7% (15, many measured at room temperature, whose mean errors reached 21%), but no tested crystal was made of layers or chains."}, "notes": ["Perturbation theory here doesn't take r²SCAN with spin, so the electronic permittivity is HSE06's, on the same structure.", "The indices and the reflectance, at normal incidence, hold well below the gap and above the vibrations, and the polarisability is by Clausius and Mossotti's relation. A single permittivity is a mean over directions, and the single index and the reflectance follow from the mean electronic permittivity. The principal indices are listed lowest first, and the birefringence is their spread.", "Tensors have x along a and y in the plane of a and b, and a Born tensor is that of the atom at its site's listed position, with a row for each direction of the field.", "The listed frequencies are harmonic, at Γ and transverse, with each degenerate set given once. Stability away from Γ wasn't calculated.", "The remaining notes are on the crystal's structure and ground state.", "In our tests on oxides, the gap in r²SCAN with a U missed measured ones by 0.5 eV on average, and was about as often too wide as too narrow.", "r²SCAN+U can choose the wrong magnetic order, or give one to a crystal that really has none."], "caution": "Some of these results are doubtful; see the notes after them.", "structure": {"origin_choice": 2, "cell": {"a": 6.712, "c": 5.276}, "sites": [["Fe", "2c", 0.25, 0.25, 0.2674], ["Mo", "2a", 0.75, 0.25, 0], ["O", "8i", 0.25, 0.5367, 0.1951], ["Cl", "2c", 0.25, 0.25, 0.6925]], "relaxed_in": "r²SCAN+U (U = 2.5 eV on Fe and 2.7 eV on Mo)", "starting_structure": "a measured one from the Crystallography Open Database"}, "values": {"static_permittivity": 10.1, "electronic_permittivity": 3.89, "ionic_permittivity": 6.25, "refractive_index": 1.97, "principal_refractive_indices": [1.931, 1.992, 1.992], "birefringence": 0.061, "reflectance_below_the_gap": 0.107, "electronic_polarisability_Å3_per_formula_unit": 13.9, "static_permittivity_tensor": [[11.6, 0, 0], [0, 11.6, 0], [0, 0, 7.25]], "electronic_permittivity_tensor": [[3.97, 0, 0], [0, 3.97, 0], [0, 0, 3.73]], "born_charges_e": [{"site": "Fe", "mean": 4.71, "tensor": [[5.11, 0, 0], [0, 5.11, 0], [0, 0, 3.9]]}, {"site": "Mo", "mean": 4.94, "tensor": [[5.52, 0, 0], [0, 5.52, 0], [0, 0, 3.77]]}, {"site": "O", "mean": -2.12, "tensor": [[-0.87, 0, 0], [0, -4.15, 1.73], [0, 0.92, -1.33]]}, {"site": "Cl", "mean": -1.18, "tensor": [[-0.61, 0, 0], [0, -0.61, 0], [0, 0, -2.33]]}], "infrared_active_frequencies_cm-1": [99, 168, 183, 289, 305, 324, 411, 814, 952], "permittivity_that_each_adds": [0.78, 1.22, 0.38, 1.21, 0.68, 0.78, 0.01, 1.08, 0.1], "other_optical_frequencies_cm-1": [16, 76, 82, 88, 145, 146, 252, 262, 296, 304, 319, 320, 325, 365, 366, 761, 813, 962, 990], "highest_polar_longitudinal_frequency_cm-1": 993}, "ground_state": {"method": "r²SCAN+U", "program": "dft", "energy_above_hull_meV_per_atom": 0, "magnetic_order": "antiferromagnetic"}, "notes_on_the_results": {"notes": ["Of the 6.25 that the ions add to the mean permittivity, 1.22 comes from the vibration at 168 cm⁻¹ (kinetic energy 72% O and 21% Fe), 1.21 from that at 289 cm⁻¹ (82% O and 12% Fe) and 1.08 from that at 814 cm⁻¹ (80% O and 19% Mo). The lowest vibration that adds 0.1 or more is at 99 cm⁻¹ (86% Cl), and adds 0.78. The polar vibrations' mean frequency, weighted by what each adds and taken over inverse squares, is 194 cm⁻¹.", "The lowest optical vibration's kinetic energy is 100% O, and the highest one's 100% O.", "The lowest frequency is too near zero to tell whether the crystal would distort, since for such a vibration a real one under 20 cm⁻¹ can't be told from an imaginary one.", "The structure's symmetry forbids piezoelectricity.", "For comparison, the crystal was relaxed again and calculated wholly in PBEsol, with a U of 3.5 eV on Fe and 4.38 eV on Mo. Its volume there is 0.1% smaller. Its gap on the k-mesh is then 2.08 eV. That gives a mean electronic permittivity of 4.66 and a static one of 11.3, with the lowest vibration at 5i cm⁻¹. That relaxation, and any run in PBEsol with phonons or Berry phases, count in this record's times, but not in its values."]}, "run_times": {"this_property": ["r²SCAN+U finite-difference Γ-point phonons with their ground state (28 atoms, 32 k-points, spin-polarised): 12 min on 16 vCPUs (Intel Xeon).", "r²SCAN+U single point with Berry-phase polarisation, 15 runs (28 atoms, 4×4×4 k-mesh, spin-polarised): 12 to 92 s each on 16 vCPUs, summing to 12 min.", "HSE06 single point (28 atoms, 2×2×2 k-mesh, spin-polarised): 63 s on 16 vCPUs (Intel Xeon).", "HSE06 DFPT permittivity and Born charges with their ground state (28 atoms, 2×2×2 k-mesh, further k-points of its own for the field's response, spin-polarised): 5.0 min on 32 vCPUs (Intel Xeon).", "PBEsol+U single point (28 atoms, 3×3×3 k-mesh, spin-polarised): 15 s on 4 vCPUs (Intel Xeon).", "PBEsol+U relaxation, 2 runs (28 atoms, spin-polarised): 25 s (96 k-points, 2 steps) and 32 s (3×3×3 k-mesh, 7 steps) on 16 vCPUs (Intel Xeon).", "PBEsol+U single point with band energies, 2 runs (28 atoms, 96 k-points, spin-polarised): 48 s (bands at 44 k-points) and 55 s (bands at 19 k-points) on 16 vCPUs (Intel Xeon).", "PBEsol+U DFPT Γ-point phonons, permittivity and Born charges with their ground state (28 atoms, 32 k-points, further k-points of its own for the field's response, spin-polarised): 2.2 min on 16 vCPUs (AMD EPYC).", "Together these used 11 vCPU-hours."]}}